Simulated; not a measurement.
{"formula": "NbRu3", "space_group": "Pm-3m", "property": "surface energy and work function", "of": {"face": "(1 1 0)", "terminations": ["NbRu, with 2 Ru at 1.37 Å beneath it as cut", "2 Ru, with NbRu at 1.37 Å beneath it as cut"]}, "method": {"name": "r²SCAN on a slab", "program": "dft", "known_error": "In our r²SCAN tests, work functions were 0.2 eV too low on average and up to 0.7 (37 faces of 16 crystals), and five elements' mean surface energies within 21% of measurement; compounds' are untested."}, "notes": ["The surface stress is rough: in our test on one face of a metal, it went from 0.8 to 1.9 N/m with the mesh and the thickness.", "The cut breaks 28.3 Nb–Ru (2.74 Å) and 28.3 Ru–Ru (2.74 Å) bonds per nm², for the two new faces together.", "The slab's two sides differ, so its energy and stress are their means, and any pair of numbers is in the order of the terminations.", "The slab is bare and stoichiometric. A learned potential (PET-OMat) chose its cut and starting positions, from which r²SCAN relaxed it, with its middle held. A reconstruction may have been missed, and no other thickness was tried."], "structure": {"cell": {"a": 3.872}, "sites": [["Nb", "1a", 0, 0, 0], ["Ru", "3c", 0, 0.5, 0.5]], "relaxed_in": "r²SCAN", "starting_structure": "a calculated one from the Materials Project", "slab": {"atoms": 24, "thickness_A": 16.4, "surface_cell": {"a": 3.87, "b": 5.48, "gamma": 90.0}}}, "values": {"mean_surface_energy_J_per_m2": 2.71, "work_function_eV": [4.14, 4.33], "mean_tensile_surface_stress_averaged_over_directions_N_per_m": 2.2, "outer_atoms_move_out_from_slab_middle_A": [{"Nb": -0.21, "Ru": -0.13}, {"Ru": -0.16}]}, "ground_state": {"method": "r²SCAN", "program": "dft", "energy_above_hull_meV_per_atom": 25, "magnetic_order": "none"}, "notes_on_the_results": {"notes": ["Another cut of this face gives 2.71 J/m²."]}, "run_times": {"this_property": ["The learned potential PET-OMat, screening and relaxations of candidate slabs, 3 runs (at most 112 atoms): from 22 s (1 face) to 81 s (8 faces) on 16 vCPUs, summing to 2.2 min.", "r²SCAN relaxation in a fixed cell, 4 runs (cell with vacuum): from 45 s (16 atoms, 100 k-points, 4 steps) to 4.8 min (48 atoms, 35 k-points, 4 steps) on 16 vCPUs (AMD EPYC), summing to 9.4 min.", "r²SCAN single point, 3 runs (cell with vacuum): from 21 s (28 atoms, 100 k-points) to 2.2 min (48 atoms, 70 k-points) on 16 vCPUs, summing to 3.5 min.", "r²SCAN single point, 5 runs: from 8 s (4 atoms, 3,332 k-points) to 2.0 min (8 atoms, 1,680 k-points) on 4 vCPUs, summing to 4.7 min.", "Together these used 4.3 vCPU-hours.", "These runs were for 4 cuts of its faces together."]}}